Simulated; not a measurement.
{"title": "SF₄ breaking its S–F bond, on bare amorphous Al₂O₃", "sort": "an etchant's dissociation", "process": "chemical etching, by neutral molecules or atoms in a vacuum, with no ions, light or solvent", "equation": "the surface + SF₄(g) → F (on 1 Al) + SF₃ (on 1 O)", "notation": "A star marks an atom that is bound to the rest of the solid, a dot a dangling bond, and (g) one molecule or atom in the gas.", "surface": "bare amorphous Al₂O₃.", "molecules": ["SF₄, sulfur tetrafluoride"], "series": [{"series": "A molecule breaks one of its bonds on a bare surface (the surface: bare amorphous Al₂O₃)", "what_changes": "the etchant", "here": "SF₄"}, {"series": "A molecule breaks one of its bonds on a bare surface (the etchant: SF₄)", "what_changes": "the surface and its site", "here": "bare amorphous Al₂O₃"}], "method": {"slab": "The slab was cut from a glass that the learned potential PET-MAD-S 1.6 quenched from the melt, and that r²SCAN+rVV10 relaxed to zero stress. Its lower part is held, and carries three split water molecules. That potential placed the water, and annealed the slab, and r²SCAN+rVV10 then chose among several forms. For this record DFT relaxed all but the 52 held atoms of the slab's 99 (Al₃₆H₆O₅₇), in a periodic cell of 10.36 by 10.70 Å at 90° (1.11 nm²) that is 27.5 Å high. The cell's sides and the held atoms' places were set beforehand, with our DFT code, another plane-wave PAW code.", "dft": "Plane-wave PAW DFT in VASP 6.6.1, with a cutoff of 500 eV, the Γ point alone, Gaussian smearing of 0.01 eV and a dipole correction. Each gas is one molecule in a box, at the same cutoff. The PAW datasets are VASP's Al, F_GW_new, H_GW, O_GW_new and S_h, whose projectors are applied in real space on slabs. Structures were converged on r²SCAN+rVV10's own forces, to 0.03 eV/Å unless a doubt says otherwise, by our optimiser, in which a learned potential only chooses the next point. Each energy is then a single point from a fresh start, with its total moment held at a whole number. Where a closed shell on a slab had orbitals that polarise easily, or a narrow gap, a start with opposed moments was tried too, and a triplet if that won, if the gap was narrow or, in r²SCAN+rVV10, if one atom had filled and empty levels close together. A molecule with a small gap was tried at other total moments. Other methods began from r²SCAN+rVV10's moments, and on a slab kept an open shell's total. The lowest state is given, and that search can miss a lower one. The values in HSE06-D3(BJ), rev-vdW-DF2 and RPBE are such single points on r²SCAN+rVV10's structures, and not those methods' own minima or saddles. RPBE has no dispersion term, so can put a state that dispersion binds, as it does a large adsorbed molecule, far too high. Short launches in RPBE start each run, seed its spins, and print the charges of r²SCAN+rVV10's orbitals, which they then hold still. Their energies and forces, of which VASP can warn, aren't used. HSE06's exact exchange is on VASP's coarser grid (PRECFOCK = Fast), which by an estimate puts about 1% of such cases off by 0.02 to 0.05 eV, or over 10% of a small value.", "search": "Paths were searched with the potential PET-MAD (PET-MAD-S 1.6, learned from r²SCAN without spin), with D3(BJ) added. From 16 choices of reacting atoms it relaxed 80 poses with the bonds half made, tried to climb from 16 of them to saddles, and drove the bonds from 10 other starts, and found 7 paths, repeats included. One of the lowest paths was then tried in DFT. A lower path, or another reaction altogether, may exist. Any barrier between the gas and the path's start wasn't searched for in DFT. Beside those counts, a second search from 40 new starts, with another learned potential, offered DFT one further path. The lowest product was sought from poses of the whole gas, and then by 199 relaxations in another learned potential, with the fragments set down at random sites or as in like cases' products. DFT relaxed 4 of the forms that those searches gave. The times that are listed leave out those searches' runs on the potentials.", "zero_point_terms": "They are harmonic, from the vibrations of 10 atoms at and around the reacting bonds, with all the others held. DFT's are from central differences of 0.03 Å, which soften the turning of an X–H, so that a free H₂'s or HF's reads up to about 200i cm⁻¹. "}, "known_errors": ["This sort of step hasn't been checked against measurements. Where 17 saddles from the same search were set against experiments, mostly for small molecules on silicon and metals, r²SCAN+rVV10's energy from the gas was off by 0.38 eV on average (70% of their mean size), and too low in 16. These checks, and any counts of repeated searches, are from calculations in our DFT code, another code. The quickest 26 of 28 steps that were searched afresh in both codes had the same sort of outcome, though in one a search found only a part of the path. Their r²SCAN+rVV10 barriers and other energies differed by a mean 0.018 eV (under 2%), and by at most 0.05 eV but for two reaction energies (0.13 and 0.28 eV), whose searches probably found different products. The other 2 weren't compared.", "In a random 44 steps with a whole barrier, a harder search from another seed moved that by a mean 0.04 eV (3%), and lowered no highest saddle by over 0.05 eV, but in two it found only a barrier 0.3 or 0.5 eV (5 or 48%) higher. Of eight with a partial or stray path, it lowered one by 1.05 eV (75% of those barriers' mean). Of 11 with no barrier, it gave a saddle in one. ", "Energies are electronic ones, extrapolated to no smearing, with no zero-point, thermal or entropy terms and no spin–orbit coupling. They hold for this slab and coverage, and the slab's size wasn't varied for this case."], "doubts": ["This is one patch of 1.1 nm² of one glass, whose sites differ from each other and from other patches'."], "reacting_bonds": {"mechanism_searched": "One S–F bond parts. The halves were drawn towards open atoms of the surface, but are free to end anywhere, or to part further.", "site_and_mechanism": "with F drawn to Al and S to O", "bonds_to_break": ["F103–S100"], "pairs_that_the_search_drew_together": ["Al88–F103", "O71–S100"]}, "outcome": "No barrier was found along this path. DFT followed it downhill to the reacted state. It starts 0.25 eV below the reactants apart, with the gas's nearest atom 3.3 Å from one of the surface's. The gas can also stay whole, as the adsorbed complex, and the barrier from that is unknown. The lowest product found with the following fragments is F (on 1 Al) + SF₃ (on 1 Al and 1 O). The lowest product found with just one bond parted gives -2.23 eV in r²SCAN+rVV10, but has a poor site or pose, and from a better one its fragments parted further as DFT relaxed them. Its adsorbed complex is an adduct with one S–F bond stretched by about a quarter, so the molecule is barely whole.", "values": [{"quantity": "barrier from the path's start to its end", "definition": "No saddle was found, in r²SCAN+rVV10. The other methods didn't test that.", "eV": {"r²SCAN+rVV10": 0.0}}, {"quantity": "reaction energy", "definition": "The energy of the path's end less that of the reactants apart. It's negative where the step releases energy. The product is the minimum in which this path ends, and may not be the lowest.", "eV": {"r²SCAN+rVV10": -2.24, "HSE06-D3(BJ)": -2.13, "rev-vdW-DF2": -2.05, "RPBE": -1.46}, "agreement": "The slab's 3 methods with dispersion agree on the sign, and span 0.19 eV, or 8% of r²SCAN+rVV10's value. RPBE, without dispersion, has the same sign as r²SCAN+rVV10.", "zero_point_term_to_add_eV": {"r²SCAN+rVV10": 0.03}}, {"quantity": "reaction energy to the lowest product found", "definition": "The energy of a further splitting, to the lowest product of a separate search over sites and conformers, which a learned potential proposed and DFT relaxed. No path to that product was calculated. This case's series take this value. In it S100 is bonded to O71, F104, F102, F103 and Al88; F101 is bonded to Al88; F103 is bonded to Al89 and S100. The lowest product also has O71–Al89 parted, which its energy includes.", "eV": {"r²SCAN+rVV10": -3.52, "HSE06-D3(BJ)": -3.41, "rev-vdW-DF2": -3.16, "RPBE": -2.51}, "agreement": "The slab's 3 methods with dispersion agree on the sign, and span 0.36 eV, or 10% of r²SCAN+rVV10's value. RPBE, without dispersion, has the same sign as r²SCAN+rVV10."}], "states": {"about": "All of these are r²SCAN+rVV10's, unless a key names another method. An atom's number is its place in the cell, and a bonded neighbour is any atom within about 1.3 times the sum of the covalent radii, which at a saddle can be a mere contact. Energies count from the surface before the step, with any arriving gas far away. A slab's gap and edges are those of the whole thin slab at its k-points, surface states and underside included, so they aren't the material's own. Where a molecule has no bound empty level, its LUMO is a state of its box. The dipole is the whole cell's, and is positive where its positive end is on top. Bader's charges are from VASP's smooth valence density, in basins that critic2 found, and in tests lay up to 0.23 e from those of our DFT code (about 6% of Si's, and 10% of H's). ", "in_order": [{"state": "the surface before the step", "is": "a minimum", "bonded_neighbours_Å": {"O71": "Al88 1.67, Al89 1.77", "Al88": "O71 1.67, O82 1.68, O61 1.76"}, "bader_charges_e": {"O71": -1.61, "Al88": 2.44}, "gap_eV": {"r²SCAN+rVV10": 4.3, "HSE06-D3(BJ)": 5.36}, "band_edges_from_the_vacuum_eV": {"r²SCAN+rVV10": {"highest_filled": -7.2, "lowest_empty": -2.9}, "HSE06-D3(BJ)": {"highest_filled": -8.05, "lowest_empty": -2.69}}, "dipole_e_Å": -0.66}, {"state": "the arriving gas", "is": "a molecule of SF₄", "lengths_Å": {"F103–S100": 1.67}, "bonded_neighbours_Å": {"S100": "F101 1.56, F102 1.56, F103 1.67, F104 1.67", "F103": "S100 1.67"}, "bader_charges_e": {"S100": 2.6, "F103": -0.65}, "homo_lumo_gap_eV": {"r²SCAN+rVV10": 5.7, "HSE06-D3(BJ)": 7.05}}, {"state": "the adsorbed complex", "is": "a minimum off the path, the lowest that was found with the gas whole, which may lie at another site", "energy_eV": -1.28, "lengths_Å": {"F103–S100": 2.1, "F103–Al63": 1.8, "S100–O85": 2.33}, "bonded_neighbours_Å": {"Al63": "O79 1.79, O52 1.82, O66 1.83, O48 1.94, F103 1.80", "O85": "Al83 1.74, Al73 1.76", "S100": "F102 1.55, F101 1.57, F104 1.58, F103 2.10", "F103": "Al63 1.80, S100 2.10"}, "bader_charges_e": {"Al63": 2.52, "O85": -1.54, "S100": 2.58, "F103": -0.78, "sum over the atoms from the gas": -0.14}, "gap_eV": {"r²SCAN+rVV10": 4.2, "HSE06-D3(BJ)": 5.45}, "dipole_e_Å": -0.48, "other_bonds_since_the_reactants": "Al63–F103 formed"}, {"state": "the path's start", "is": "no minimum, but the point from which DFT's free relaxation began, as the potential's search placed it", "energy_eV": -0.25, "lengths_Å": {"F103–S100": 1.69, "Al88–F103": 3.45, "O71–S100": 3.36}}, {"state": "the path's end", "is": "a minimum", "energy_eV": -2.24, "lengths_Å": {"F103–S100": 2.65, "Al88–F103": 1.68, "O71–S100": 1.81}, "bonded_neighbours_Å": {"O71": "S100 1.81, Al88 1.83, Al89 1.92", "Al88": "F103 1.68, O82 1.71, O61 1.78, O71 1.83", "S100": "F102 1.56, F104 1.57, F101 1.66, O71 1.81", "F103": "Al88 1.68"}, "bader_charges_e": {"O71": -1.38, "Al88": 2.49, "S100": 2.47, "F103": -0.84, "sum over the atoms from the gas": -0.32}, "gap_eV": {"r²SCAN+rVV10": 4.13, "HSE06-D3(BJ)": 5.45}, "dipole_e_Å": -0.77}]}, "structures": {"about": "Positions in Å of the reacting groups and the atoms that hold them, with the vacuum along +z. The minima and saddles are r²SCAN+rVV10's. The slab is periodic in its plane, so two bonded atoms may be printed a cell apart.", "the path's start": "O61 11.06 5.58 14.81; O71 8.75 6.78 16.15; O82 11.53 8.14 15.55; Al88 10.34 6.96 15.67; Al89 7.71 5.72 15.15; S100 8.49 7.09 19.48; F101 8.95 7.29 20.96; F102 8.24 5.55 19.45; F103 10.10 6.76 19.11; F104 6.92 7.27 20.02", "the path's end": "O61 11.06 5.54 14.85; O71 8.76 6.75 16.20; O82 11.36 8.17 15.19; Al88 10.57 6.86 15.94; Al89 7.66 5.66 15.06; S100 8.46 6.99 17.96; F101 8.06 7.11 19.57; F102 8.61 5.45 18.17; F103 11.04 6.61 17.53; F104 6.92 7.02 17.63"}, "run_times": ["search for the step's paths with the learned potential PET-MAD and D3(BJ) (104 atoms): 2,063 s on 16 vCPUs (AMD EPYC).", "starts for a second search with the learned potential PET-MAD and D3(BJ) (104 atoms): 393 s on 8 vCPUs (AMD EPYC).", "searches for saddles and their ends with a learned potential, and not DFT (104 atoms): 179 s on one shared H100.", "single points on a second search's paths with the learned potential PET-MAD and D3(BJ) (104 atoms): 111 s on 4 vCPUs (Intel Xeon).", "r²SCAN+rVV10 relaxation in VASP, with the learned potential PET-MAD choosing the steps, 8 runs (99 to 104 atoms): 219 to 2,433 s each on 32 vCPUs (AMD EPYC, Intel Xeon).", "r²SCAN+rVV10 single point in VASP, after a rough start in RPBE, 10 runs (99 to 104 atoms): 171 to 248 s each on 32 vCPUs (AMD EPYC, Intel Xeon).", "r²SCAN+rVV10 relaxation of a molecule in VASP, with the learned potential PET-MAD choosing the steps (5 atoms): 310 s on 8 vCPUs (AMD EPYC).", "r²SCAN+rVV10 single point of a molecule in VASP, after a rough start in RPBE (5 atoms): 101 s on 8 vCPUs (AMD EPYC).", "r²SCAN+rVV10 search for saddles and their ends in VASP, with the learned potential PET-MAD choosing the steps (104 atoms): 758 s on 32 vCPUs (AMD EPYC).", "rev-vdW-DF2 single point in VASP, after a rough start in RPBE, 4 runs (99 to 104 atoms): 104 to 161 s each on 16 vCPUs (AMD EPYC, Intel Xeon).", "RPBE single point in VASP, after a rough start in RPBE, 4 runs (99 to 104 atoms): 95 to 142 s each on 16 vCPUs (AMD EPYC, Intel Xeon).", "HSE06-D3(BJ) single point in VASP, after a rough start in RPBE, 4 runs (99 to 104 atoms): 285 to 438 s each on 32 vCPUs (AMD EPYC, Intel Xeon).", "rev-vdW-DF2 single point of a molecule in VASP, after a rough start in RPBE (5 atoms): 42 s on 8 vCPUs (AMD EPYC).", "RPBE single point of a molecule in VASP, after a rough start in RPBE (5 atoms): 24 s on 8 vCPUs (AMD EPYC).", "HSE06-D3(BJ) single point of a molecule in VASP, after a rough start in RPBE (5 atoms): 31 s on 8 vCPUs (AMD EPYC).", "r²SCAN+rVV10 force constants by finite differences in VASP, 3 runs (99 to 104 atoms): 1,477 to 4,651 s each on 32 vCPUs (AMD EPYC, Intel Xeon).", "r²SCAN+rVV10 force constants by finite differences in VASP (5 atoms): 965 s on 8 vCPUs (Intel Xeon)."]}